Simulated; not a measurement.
{"material": "amorphous SiO₂/largely crystalline HfO₂ with an oxide layer of 50% Mg and 50% Sm", "family": "dipole layers between amorphous silica and largely crystalline hafnia", "design": {"dopant": "Mg", "codopant": "Sm", "share": 50}, "added_cations_1e14_per_cm2": {"Mg": 3.63, "Sm": 3.63}, "method": "Learned potentials made this structure. NEP89 quenched the two films, and PET-MAD relaxed them, and then, with every mass set to 25 u, melted the middle of the stack at 5000 K, held it at 3200 K for 4.5 ps, cooled it to 1400 K in 9 ps and then to 100 K, and relaxed it. r²SCAN in our DFT code at 500 eV (PAW, Γ point, dipole correction) then relaxed it for up to 12 steps, towards 0.12 eV/Å. Atoms tagged 0 stayed where the potentials put them, and those tagged 2 moved as one body. The undoped stacks' and crystalline oxides' values were calculated beforehand in our DFT code, with the same PAW files. A threshold shift is the vacuum step of a blank, which is the same stack with a layer of HfO₂, less this stack's. The learned potential is poor for open 4f shells, so it melted Y in place of Sm, and only the DFT relaxation tells the two apart. There Sm is trivalent, with its 4f electrons held in the core, so their levels are left out of the gap.", "check_against_measurements": "This method missed its check: for six elements, differences between mean shifts were 0.32 V off, where 0.25 was allowed and predicting no change gives 0.44. That supports a large change's direction, and not its size. The other quantities are unchecked. No measured shift was compared for Sm.", "limits": "There is no silicon channel, gate metal or fixed charge, and the layer was put at the interface by hand. The potentials have no explicit long-range electrostatics. PET-MAD's energies favour large dipoles more than r²SCAN's do, so it probably exaggerates differences between layers. The slab's free faces can set its gap. The melt's height is fixed by an assumed volume for each oxide, which the added thickness mostly repeats.", "note": "This is one small glass. Its step scatters from glass to glass by 0.6 to 1.2 V, depending on the layer, so only the mean of many is a prediction. A state's shares are as our DFT code divides it among the atoms, and another division would give other shares.", "caution": "Some of these results are doubtful; see the notes after them.", "zero_of_the_shifts": "The blank only adds HfO₂ to HfO₂, which should shift nothing, yet its vacuum step lies 0.26 ± 0.05 V from that of the stack with no layer, for an unknown cause. So the zero of these shifts is unsure by about that much, and those from the blank were mostly more negative than the measured ones.", "threshold_shift_of_all_cells_V": {"mean": -0.436, "standard_error": 0.072, "cells": 128, "mean_from_the_stack_with_no_layer": -0.172}, "r2SCAN": {"vacuum_step_hafnia_less_silica_eV": -1.041, "slab_gap_eV": 3.756, "highest_filled_state_shares": {"Si": 0.0, "O": 0.95, "Hf": 0.05, "Mg": 0.0, "Sm": 0.0}, "lowest_empty_state_shares": {"Si": 0.01, "O": 0.46, "Hf": 0.47, "Mg": 0.0, "Sm": 0.06}, "threshold_shift_V": -0.467, "largest_force_left_eV_per_angstrom": 0.106, "dopants": {"Mg": {"effective_coordination_number": 3.98, "oxygen_bond_angstrom": 2.006, "share_of_its_oxygens_on_Si": 0.62, "share_of_its_oxygens_on_Hf": 0.62}, "Sm": {"effective_coordination_number": 5.6, "oxygen_bond_angstrom": 2.344, "share_of_its_oxygens_on_Si": 0.27, "share_of_its_oxygens_on_Hf": 0.77}}, "Si_O_Si_bridges": 39, "oxygens_on_one_Si": 18, "O_O_bonds": 0}, "structure_from_the_learned_potentials": {"cell_angstrom": [10.5, 10.5, 29.0], "elements": "Si O O O O O O Si O Si O O Si O Si Si O O O O O O O Si O Si Si Si O Si O O Si O Si O O O Si Si O O O O O O Si Si O O O O O O Si Si O O O O O Si Si O O O O Si O Si O Si O Hf Hf O Hf Hf Hf O O Hf Hf O O Hf Hf O Hf O O O O O O O Hf O Hf Hf O O O Hf O O O O O O Hf O O Hf O O O Hf O O O Hf O O O Hf O Hf O O O O O O O Hf Hf O Hf Hf O O O O Mg Mg O Sm Sm O O Mg Sm O Mg O O Sm O O O O", "tags": "000101010101000101100110101010011100000101101001111000110010110010111110122221212221221211212122211112212211221111111222222112211121212112212111111111111111111111", "positions_angstrom": [[4.192, 7.309, 6.392], [10.113, 2.678, 7.068], [5.676, 0.878, 5.27], [5.701, 4.15, 11.581], [7.445, 2.252, 6.775], [9.274, 7.484, 12.994], [2.158, 2.069, 6.546], [7.637, 7.401, 13.027], [2.629, 6.923, 6.164], [4.767, 2.417, 15.051], [1.363, 6.406, 8.492], [3.289, 5.192, 11.938], [7.486, 5.762, 8.726], [6.693, 7.176, 8.613], [5.198, 10.013, 6.089], [8.405, 0.287, 9.933], [8.448, 8.192, 6.525], [7.692, 5.182, 10.231], [10.452, 7.038, 10.619], [10.499, 6.681, 6.125], [5.989, 3.708, 5.402], [3.824, 3.388, 10.059], [1.115, 9.013, 9.232], [3.377, 1.341, 7.342], [10.441, 9.563, 14.587], [1.363, 6.176, 6.864], [10.433, 4.49, 16.77], [5.959, 2.256, 6.152], [5.202, 8.678, 10.177], [1.162, 3.162, 7.228], [6.44, 9.789, 7.11], [7.988, 3.316, 12.308], [1.225, 7.514, 9.671], [9.698, 0.222, 10.947], [8.837, 1.728, 7.372], [5.156, 6.067, 6.032], [8.263, 9.516, 8.928], [6.666, 4.734, 7.772], [5.213, 7.354, 9.23], [0.851, 2.031, 18.063], [4.788, 8.552, 5.486], [5.118, 9.831, 12.57], [3.486, 7.541, 13.278], [4.737, 2.256, 7.252], [6.998, 0.216, 10.821], [1.644, 3.34, 8.783], [6.424, 5.077, 6.178], [6.08, 9.418, 11.337], [7.129, 8.252, 11.763], [5.152, 2.022, 13.502], [9.979, 5.003, 12.281], [8.926, 6.031, 8.043], [8.643, 1.626, 8.98], [3.774, 10.405, 6.758], [4.383, 4.674, 10.845], [7.236, 4.617, 11.689], [4.245, 7.67, 7.989], [7.83, 5.786, 5.677], [4.81, 5.949, 9.937], [1.404, 4.589, 6.541], [2.525, 7.344, 10.693], [10.294, 6.543, 12.128], [8.938, 6.659, 6.532], [8.978, 0.225, 6.76], [8.982, 4.104, 17.492], [2.813, 1.052, 8.839], [8.577, 0.766, 16.89], [2.56, 2.418, 9.783], [2.101, 1.668, 11.132], [2.746, 6.7, 12.149], [7.278, 5.826, 12.811], [8.029, 9.513, 7.318], [9.033, 8.812, 17.581], [9.546, 1.462, 23.304], [4.298, 9.296, 22.203], [0.8, 7.857, 23.727], [6.047, 1.461, 23.304], [5.169, 5.386, 16.679], [9.546, 6.712, 23.302], [4.258, 9.426, 20.088], [2.548, 8.179, 21.91], [7.796, 9.299, 22.206], [2.548, 6.708, 23.3], [7.34, 1.468, 18.982], [0.794, 5.416, 23.669], [0.797, 4.045, 22.201], [9.474, 4.832, 19.48], [7.792, 5.418, 23.676], [5.963, 0.005, 19.58], [0.747, 9.698, 19.745], [7.798, 2.611, 23.73], [3.136, 9.872, 17.811], [6.048, 2.931, 21.914], [4.746, 1.549, 19.502], [7.798, 7.86, 23.73], [4.296, 7.857, 23.728], [7.796, 4.048, 22.204], [8.066, 2.999, 14.928], [7.595, 7.855, 18.66], [9.218, 0.287, 18.788], [7.847, 9.466, 19.984], [2.547, 2.929, 21.909], [4.295, 2.608, 23.728], [9.557, 3.708, 13.735], [7.792, 0.169, 23.678], [9.535, 0.209, 21.719], [0.889, 3.178, 16.926], [6.226, 6.544, 18.138], [0.8, 2.607, 23.728], [2.543, 0.204, 21.718], [2.571, 5.204, 19.467], [9.143, 6.753, 19.286], [1.484, 7.908, 16.178], [7.543, 2.486, 16.768], [10.267, 4.86, 15.228], [4.291, 4.24, 20.083], [0.752, 0.558, 17.383], [0.798, 9.295, 22.202], [9.546, 8.183, 21.915], [6.042, 0.208, 21.718], [0.794, 0.166, 23.671], [4.297, 4.046, 22.201], [2.544, 5.454, 21.717], [10.026, 2.091, 19.024], [5.902, 1.648, 15.974], [6.047, 6.709, 23.303], [6.041, 5.458, 21.716], [5.925, 3.188, 19.555], [0.497, 5.577, 17.846], [0.828, 4.331, 20.084], [4.298, 0.166, 23.674], [1.241, 6.794, 12.914], [6.048, 8.182, 21.915], [2.186, 2.043, 18.967], [9.535, 5.458, 21.717], [10.138, 0.313, 12.974], [2.577, 0.163, 19.543], [9.547, 2.933, 21.915], [2.547, 1.459, 23.301], [1.688, 8.459, 14.338], [4.297, 5.415, 23.673], [4.892, 4.013, 15.278], [7.745, 4.027, 20.096], [3.578, 5.31, 17.72], [1.272, 10.416, 10.467], [4.908, 8.376, 14.335], [6.203, 3.773, 17.7], [0.621, 7.847, 18.146], [3.382, 0.711, 13.053], [7.052, 8.057, 14.388], [6.124, 9.226, 18.036], [7.073, 1.872, 13.375], [8.451, 9.584, 15.459], [3.187, 9.689, 14.748], [2.507, 0.34, 16.27], [0.142, 2.109, 13.508], [2.433, 7.145, 19.22], [4.177, 7.997, 17.958], [8.257, 0.333, 13.674], [3.276, 1.78, 15.178], [1.482, 9.923, 12.52], [4.746, 7.206, 15.952]]}, "structure_after_r2SCAN": {"cell_angstrom": [10.5, 10.5, 29.0], "elements": "Si O O O O O O Si O Si O O Si O Si Si O O O O O O O Si O Si Si Si O Si O O Si O Si O O O Si Si O O O O O O Si Si O O O O O O Si Si O O O O O Si Si O O O O Si O Si O Si O Hf Hf O Hf Hf Hf O O Hf Hf O O Hf Hf O Hf O O O O O O O Hf O Hf Hf O O O Hf O O O O O O Hf O O Hf O O O Hf O O O Hf O O O Hf O Hf O O O O O O O Hf Hf O Hf Hf O O O O Mg Mg O Sm Sm O O Mg Sm O Mg O O Sm O O O O", "tags": "000101010101000101100110101010011100000101101001111000110010110010111110122221212221221211212122211112212211221111111222222112211121212112212111111111111111111111", "positions_angstrom": [[4.192, 7.309, 6.392], [10.113, 2.678, 7.068], [5.676, 0.878, 5.27], [5.681, 4.21, 11.603], [7.445, 2.252, 6.775], [9.274, 7.522, 12.953], [2.158, 2.069, 6.546], [7.64, 7.459, 12.958], [2.629, 6.923, 6.164], [4.803, 2.514, 14.982], [1.363, 6.406, 8.492], [3.235, 5.22, 11.903], [7.486, 5.762, 8.726], [6.693, 7.176, 8.613], [5.198, 10.013, 6.089], [8.394, 0.293, 9.919], [8.448, 8.192, 6.525], [7.686, 5.205, 10.224], [10.431, 7.143, 10.576], [10.499, 6.681, 6.125], [5.989, 3.708, 5.402], [3.816, 3.368, 10.099], [1.108, 9.049, 9.137], [3.377, 1.341, 7.342], [10.426, 9.626, 14.557], [1.363, 6.176, 6.864], [10.462, 4.65, 16.609], [5.959, 2.256, 6.152], [5.187, 8.696, 10.147], [1.162, 3.162, 7.228], [6.44, 9.789, 7.11], [8.016, 3.383, 12.257], [1.211, 7.563, 9.619], [9.678, 0.22, 10.927], [8.837, 1.728, 7.372], [5.156, 6.067, 6.032], [8.263, 9.516, 8.928], [6.666, 4.734, 7.772], [5.213, 7.354, 9.23], [0.85, 2.188, 17.878], [4.788, 8.552, 5.486], [5.152, 9.859, 12.523], [3.476, 7.612, 13.181], [4.737, 2.256, 7.252], [6.969, 0.255, 10.757], [1.644, 3.34, 8.783], [6.424, 5.077, 6.178], [6.092, 9.445, 11.28], [7.161, 8.281, 11.663], [5.193, 2.12, 13.438], [10.004, 5.048, 12.158], [8.926, 6.031, 8.043], [8.643, 1.626, 8.98], [3.774, 10.405, 6.758], [4.359, 4.69, 10.848], [7.221, 4.668, 11.681], [4.245, 7.67, 7.989], [7.83, 5.786, 5.677], [4.788, 5.953, 9.926], [1.404, 4.589, 6.541], [2.507, 7.39, 10.639], [10.288, 6.599, 12.068], [8.938, 6.659, 6.532], [8.978, 0.225, 6.76], [9.002, 4.29, 17.335], [2.813, 1.052, 8.839], [8.585, 0.961, 16.874], [2.542, 2.419, 9.775], [2.025, 1.674, 11.093], [2.72, 6.745, 12.092], [7.275, 5.883, 12.785], [8.029, 9.513, 7.318], [9.076, 9.013, 17.557], [9.582, 1.643, 23.17], [4.334, 9.477, 22.069], [0.835, 8.038, 23.594], [6.083, 1.642, 23.171], [5.224, 5.517, 16.527], [9.582, 6.893, 23.169], [4.303, 9.594, 19.954], [2.584, 8.36, 21.777], [7.832, 9.48, 22.072], [2.583, 6.889, 23.166], [7.358, 1.653, 18.953], [0.83, 5.597, 23.536], [0.833, 4.226, 22.068], [9.516, 4.96, 19.341], [7.828, 5.599, 23.543], [5.997, 0.156, 19.445], [0.792, 9.96, 19.677], [7.834, 2.792, 23.596], [3.052, 10.01, 17.724], [6.083, 3.112, 21.781], [4.725, 1.672, 19.376], [7.834, 8.041, 23.597], [4.332, 8.038, 23.595], [7.831, 4.229, 22.07], [8.139, 3.119, 14.846], [7.645, 8.003, 18.576], [9.281, 0.465, 18.755], [7.864, 9.624, 19.888], [2.583, 3.11, 21.776], [4.331, 2.788, 23.595], [9.627, 3.765, 13.636], [7.828, 0.35, 23.545], [9.571, 0.39, 21.585], [0.847, 3.286, 16.692], [6.339, 6.696, 17.93], [0.835, 2.788, 23.594], [2.578, 0.385, 21.584], [2.61, 5.322, 19.335], [9.195, 6.884, 19.131], [1.627, 7.987, 16.092], [7.598, 2.666, 16.691], [10.283, 5.031, 15.067], [4.329, 4.377, 19.953], [0.7, 0.698, 17.254], [0.833, 9.476, 22.068], [9.582, 8.364, 21.781], [6.078, 0.389, 21.585], [0.83, 0.347, 23.538], [4.333, 4.227, 22.068], [2.58, 5.635, 21.583], [10.063, 2.301, 18.889], [5.974, 1.77, 15.882], [6.083, 6.89, 23.17], [6.077, 5.638, 21.583], [5.963, 3.322, 19.448], [0.576, 5.678, 17.709], [0.86, 4.482, 19.965], [4.333, 0.347, 23.54], [1.228, 6.838, 12.86], [6.084, 8.363, 21.781], [2.22, 2.25, 18.724], [9.57, 5.639, 21.584], [10.15, 0.361, 12.943], [2.68, 0.422, 19.436], [9.582, 3.114, 21.781], [2.583, 1.64, 23.168], [1.682, 8.526, 14.243], [4.332, 5.596, 23.539], [4.91, 4.112, 15.17], [7.774, 4.202, 19.96], [3.653, 5.531, 17.601], [1.211, 10.401, 10.432], [4.91, 8.472, 14.176], [6.22, 3.918, 17.598], [0.684, 8.055, 18.083], [3.38, 0.826, 12.947], [7.021, 8.144, 14.275], [6.197, 9.398, 17.879], [7.102, 1.998, 13.346], [8.336, 9.723, 15.438], [3.156, 9.783, 14.649], [2.455, 0.443, 16.156], [0.208, 2.153, 13.457], [2.484, 7.251, 19.192], [4.18, 8.098, 17.791], [8.259, 0.457, 13.576], [3.317, 1.876, 15.125], [1.432, 9.905, 12.441], [4.81, 7.3, 15.756]]}, "notes_on_the_results": {"known_limit": "Where our DFT code holds a lanthanide's 4f shell in the core, it uses pslibrary's PAW files with an added f projector. That projector was set by agreement with VASP, so a repeat in VASP isn't wholly independent. "}, "run_times": ["melt and quench of 2 cells with the learned potential PET-MAD, 64 runs (162 atoms): 2,073 to 5,385 s each on 4 vCPUs (AMD EPYC, Intel Xeon).", "r²SCAN relaxation in our DFT code, 128 runs (162 atoms): 126 to 837 s each on 16 vCPUs (AMD EPYC, Intel Xeon).", "HSE06 single point in our DFT code, 4 runs (162 atoms): 454 to 574 s each on 16 vCPUs (AMD EPYC)."]}